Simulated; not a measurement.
{"formula": "KNa2HgF8", "space_group": "P2/m", "property": "magnetic ordering temperature, exchange couplings and magnons", "method": {"name": "r²SCAN linear response, with a classical Monte Carlo", "program": "The DFT code and UppASD 6.0.2", "known_error": "Our tests had too few crystals with such spins to give its error."}, "notes": ["These values belong to the calculated collinear order, which may well not be the real one, and another order would have others.", "The spins are turned slightly, with all the electrons free to relax, and the energy is mapped on E = −Σ J e·e over pairs of unit vectors, so a positive J favours parallel spins.", "The response is on a k-mesh of 108 points, with 132 empty bands and a smearing of 0.05 eV.", "The Curie–Weiss temperature is much rougher than an ordering temperature, and can have the wrong sign where couplings compete.", "An element's sites are numbered as they come in the structure.", "The values leave out spin–orbit coupling.", "The remaining notes are on the crystal's structure and ground state.", "A non-collinear magnetic order, of which none was calculated, may be lower.", "The gap of a halide in r²SCAN is typically 25 to 35% too narrow, by our tests.", "r²SCAN can choose the wrong magnetic order, or give one to a crystal that really has none."], "caution": "Some of these results are doubtful; see the notes after them.", "values": {"curie_temperature_K": null}, "structure": {"cell": {"a": 4.679, "b": 7.739, "c": 5.18, "beta": 92.01}, "sites": [["K", "1a", 0, 0, 0], ["Na", "2l", 0.5, 0.2737, 0.5], ["Hg", "1b", 0, 0.5, 0], ["F", "2m", 0.4761, 0, 0.3111], ["F", "2n", 0.3639, 0.5, 0.241], ["F", "4o", 0.1257, 0.2958, 0.7675]], "relaxed_in": "r²SCAN", "starting_structure": "a calculated one from the Alexandria database"}, "ground_state": {"method": "r²SCAN", "program": "dft", "energy_above_hull_meV_per_atom": 26, "magnetic_order": "ferromagnetic"}, "notes_on_the_results": {"notes": ["None of the figures below is given as a value, since its spins lie on molecules or small clusters, whose atoms turn together, and the model takes each atom for a spin of its own.", "In this calculation it is an insulator. Its spins are Hg 1.98 and F1 0.51 μB, with what they induce around them. The moments on F2 (0.23 μB) and F3 (0.24 μB) count as induced, and not as spins.", "The chief couplings in meV, each with the first atom's number of such neighbours: F1–F1 +368.0 (1 at 1.96 Å), +1.6 (1 at 3.24 Å); Hg–F1 +2.2 (4 at 4.88 Å), −1.5 (4 at 5.76 Å), 0.0 (4 at 5.76 Å).", "All of one atom's couplings add up to: Hg +2.60, F1 +367 meV. The model fades them out between 7 and 14 Å, and each sum is of the faded ones, though the chief couplings are given whole.", "Cooled in UppASD, the model ends in a spiral with a period of about 12 Å, 1.4 meV per spin below this order. That gain is 1.1% of the cooled state's energy. In that state the F1–F1 pairs at 5.18 Å that are parallel in this order have a mean cosine of −0.80, and the Hg–F1 pairs at 5.76 Å that are parallel in this order have a mean cosine of +0.28.", "In a classical Monte Carlo (UppASD) it is disordered even at a twenty-fifth of the 1430 K of mean field, so no ordering temperature or magnons are given. Its couplings of over a twentieth of the strongest join the spins only into small groups. The Curie–Weiss temperature is +168 K for these classical spins.", "With the same couplings, quantum spins that all had one S would have mean-field and Curie–Weiss temperatures (S + 1)/S times as large as these classical ones. But the model's moments differ in size, and if the real spins do too, no such factor holds."]}, "run_times": {"this_property": ["r²SCAN single point (12 atoms, 90 k-points, spin-polarised, light settings): 25 s on 4 vCPUs (Intel Xeon).", "r²SCAN single point with exchange couplings (12 atoms, 108 k-points, spin-polarised): 3.0 min on 16 vCPUs (Intel Xeon).", "UppASD, classical Heisenberg Monte Carlo temperature scan with the model's ground state (3 spins and 276 couplings per cell, supercells of some thousands of spins): 18 s on 16 vCPUs (AMD EPYC).", "Together these used 54 vCPU-minutes."]}}